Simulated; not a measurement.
{"film": "amorphous InGaZnO₄ (cooled at 3 K/ps)", "defect": "an oxygen vacancy", "method": "Plane-wave PAW DFT in VASP 6.6.1, with the potentials In_d, Ga_d_GW, Zn, O and H, at 450 eV, in a periodic amorphous cell of about 72 metal atoms, made self-consistent at the one k-point (¼, ¼, ¼). Each run begins with a rough one in PBEsol, which in a charged cell gives a BRMIX warning, as it starts from neutral atoms. Every run is a single point at a structure that r²SCAN relaxed in our DFT code, in a cell that a learned potential had quenched. A defect's structure is a minimum from a search about one site. It needn't be the lowest there, nor its charge the stable one. The cell has one defect for about 100 O, and a uniform background cancels any charge. Its O are matched to the perfect film's by the least movement, which also names any vacant site, and a distance from the defect is from the nearest of that site and its H. The O K edge is the absorption of X-rays by one O's 1s electron, in the dipole approximation, as the mean of three polarisations. The cell is made self-consistent, without spin, with a whole 1s electron or half of one taken from that O and from the cell, in the meta-GGA r²SCAN or LAK. With that density held, the empty levels are found at four special k-points. A line's energy is its level, plus the cost in total energy of the whole hole in the same functional, plus one constant for each method, which puts crystalline ZnO's highest peak at 537.6 eV, the median of seven published spectra, which span 1.1 eV. Lines are Gaussians, 1 eV wide at half height, and there are no vibrations or excitations of a second electron. Everything is for 528 to 548 eV. The edge is where the cross-section first reaches 0.25 Mb, the mean energy is weighted by it, and a peak is a maximum that stands out by 3% of the highest. An initial-state shift is the depth of r²SCAN's 1s level with no hole, less the mean in the perfect cell. For that, the levels of the half of the atoms that lie furthest from the defect are aligned with the perfect cell's. The O is the hydroxyl's, or at a vacancy the one within 4 Å whose level the vacancy changes most, up or down. It's compared with the O at the same site of the perfect film. A film's spectrum would be the mean over all its O. The initial-state shifts aren't corrected for the charged defect's periodic images or background. In, Ga and Zn count as bonded to O within 2.65, 2.35 and 2.5 Å, and to H within 2.45, 2.2 and 2.25, and H to O within 1.3.", "film's_making": "The film is modelled by 8 cubic, periodic and stoichiometric cells of 168 atoms, with no surface and no hydrogen of their own. A learned potential cooled each from a melt, at 3 K/ps from 1,900 to 700 K, at no pressure. r²SCAN relaxed the cells to zero pressure, though a cube keeps a shear stress of about 1 GPa, and aged them: it put a vacancy (neutral, and +2) or a proton at each O, or a hydride beside each metal atom, relaxed, undid that and relaxed again, and kept any form that was over 0.04 eV lower with no O–O or metal–metal bond. A wider search can still find lower ones. A sputtered or ALD film isn't made so, and its structure may differ.", "known_errors": "At three sites in r²SCAN with a whole hole, a 3×3×3 mesh in place of the four k-points changed the cross-section by 1% on average, and moved the edge and peaks by at most 0.1 eV, though a faint peak can come or go. No larger cell was tried, and no second code has repeated a spectrum.", "lab_check": "Six measured peaks of crystalline β-Ga₂O₃, In₂O₃ and Mg(OH)₂ were compared with our nearest ones. On the scale that we had fixed beforehand, from the highest peaks of ZnO and MgO, r²SCAN's with a whole hole were 1.0 eV off on average, or 30% of the peaks' spacing, which misses our bar of 15%. That matched different peaks of MgO, so after seeing the spectra we set the scale here on ZnO alone. On it the miss is 0.5 eV (15%) with a whole hole in either functional, which is no fresh test. Half a hole does as well on the oxides, but gives no separate first peak in the hydroxide. The heights weren't checked, and we found no measured spectrum of a film like these or of a defect.", "series": "O K edges: oxygen vacancies in amorphous InGaZnO₄ (cooled at 3 K/ps)", "cell": {"name": "cell 5, site 112", "atoms_with_no_defect": "In24 Ga24 Zn24 O96", "side_Å": 12.88, "film's_density_g/cm³": 5.88}, "charge": "+2", "metals_about_the_vacant_site_in_the_perfect_film": "In2GaZn", "atoms_within_4_Å_of_the_defect_or_described_below,_by_their_numbers_in_this_cell,_xyz_in_Å": "the vacant site: 0.00 0.00 0.00; In 1: 1.92 -0.20 -0.35; O 85: 0.93 -1.14 1.38; Zn 65: -0.66 -0.15 2.01; O 120: 1.20 1.69 -0.69; O 74: -1.35 1.51 0.97; O 98: -1.80 -1.17 0.74; Ga 45: -2.25 0.38 -0.23; O 80: 1.29 -1.90 -1.42; In 2: -0.44 -2.72 -0.35; In 16: 0.52 2.56 1.08; O 164: -1.87 0.80 -1.99; O 95: -1.81 -2.08 -1.79; Ga 34: -1.38 -0.77 -2.94; In 3: 1.26 1.65 -2.83; O 124: 1.13 1.69 2.88; O 117: 0.33 -0.21 -3.51; O 130: 3.52 -0.62 0.85; Ga 31: 2.58 -1.31 2.26; O 112: 2.87 0.14 -2.30; O 135: -0.81 -0.16 3.87; Ga 41: 1.94 -1.40 -3.20", "about_this_form": ["The film doesn't go back once this defect is undone, so its changes include a lasting rearrangement."], "O": "atom 74", "is": "the most changed O within 4 Å", "neighbours_(and_how_many_O_each_metal_has)": "Ga at 1.87 Å (4 O), Zn at 2.09 Å (4 O), In at 2.15 Å (5 O), In at 2.27 Å (6 O)", "from_the_defect_Å": 2.25, "in_the_perfect_film": "Ga at 1.83 Å (5 O), In at 2.08 Å (6 O), In at 2.12 Å (5 O)", "moved_from_there_Å": 0.53, "initial-state_shift_in_r²SCAN_eV": 0.17, "of_which_the_change_from_the_perfect_film_eV": 0.67, "absorption_in_the_perfect_film": {"cross-section_in_Mb_at_every_0.5_eV_from_528_eV": {"r²SCAN, whole hole": "0.00 0.00 0.00 0.00 0.01 0.03 0.08 0.18 0.35 0.53 0.69 0.83 0.80 0.69 0.60 0.56 0.58 0.63 0.70 0.85 0.89 0.76 0.69 0.76 0.83 0.76 0.58 0.43 0.35 0.33 0.31 0.30 0.28 0.29 0.30 0.31 0.33 0.36 0.39 0.39 0.38", "r²SCAN, half a hole": "0.00 0.00 0.00 0.01 0.03 0.07 0.13 0.24 0.37 0.50 0.73 0.90 0.82 0.68 0.61 0.59 0.61 0.64 0.74 0.92 0.94 0.87 0.90 1.03 1.10 0.98 0.75 0.58 0.49 0.43 0.39 0.35 0.35 0.35 0.35 0.35 0.38 0.41 0.43 0.42 0.41", "LAK, whole hole": "0.00 0.00 0.00 0.00 0.01 0.04 0.09 0.19 0.36 0.52 0.67 0.80 0.79 0.70 0.60 0.57 0.58 0.62 0.68 0.81 0.84 0.72 0.66 0.72 0.79 0.72 0.57 0.42 0.34 0.31 0.31 0.29 0.28 0.28 0.29 0.31 0.33 0.35 0.38 0.39 0.38"}, "peaks_in_eV_(and_Mb)": {"r²SCAN, whole hole": "533.6 (0.84), 537.8 (0.91), 540.0 (0.83)", "r²SCAN, half a hole": "533.5 (0.90), 537.8 (0.95), 539.9 (1.10)", "LAK, whole hole": "533.7 (0.81), 537.8 (0.86), 540.0 (0.79)"}, "edge_eV": {"r²SCAN, whole hole": 531.72, "r²SCAN, half a hole": 531.52, "LAK, whole hole": 531.69}, "mean_energy_eV": {"r²SCAN, whole hole": 538.65, "r²SCAN, half a hole": 538.84, "LAK, whole hole": 538.63}}, "absorption_with_the_defect": {"cross-section_in_Mb_at_every_0.5_eV_from_528_eV": {"r²SCAN, whole hole": "0.00 0.00 0.00 0.00 0.00 0.01 0.03 0.08 0.20 0.43 0.65 0.79 0.90 0.98 1.02 0.94 0.82 0.70 0.69 0.76 0.86 0.93 0.86 0.71 0.65 0.61 0.53 0.44 0.34 0.27 0.26 0.26 0.26 0.28 0.30 0.32 0.33 0.33 0.32 0.36 0.38", "r²SCAN, half a hole": "0.00 0.00 0.00 0.00 0.01 0.03 0.06 0.14 0.27 0.42 0.56 0.71 0.82 0.89 0.99 1.00 0.90 0.85 0.88 0.90 1.04 1.12 1.01 0.92 0.93 0.89 0.78 0.60 0.42 0.36 0.35 0.33 0.33 0.34 0.35 0.37 0.36 0.35 0.38 0.42 0.41", "LAK, whole hole": "0.00 0.00 0.00 0.00 0.00 0.01 0.03 0.08 0.21 0.44 0.64 0.78 0.89 0.96 1.01 0.95 0.80 0.67 0.65 0.72 0.83 0.90 0.82 0.67 0.60 0.58 0.50 0.42 0.34 0.27 0.26 0.26 0.26 0.27 0.30 0.31 0.32 0.32 0.32 0.36 0.38"}, "peaks_in_eV_(and_Mb)": {"r²SCAN, whole hole": "534.9 (1.02), 538.5 (0.93)", "r²SCAN, half a hole": "535.3 (1.01), 538.4 (1.12)", "LAK, whole hole": "535.0 (1.01), 538.5 (0.90)"}, "edge_eV": {"r²SCAN, whole hole": 532.14, "r²SCAN, half a hole": 531.95, "LAK, whole hole": 532.1}, "mean_energy_eV": {"r²SCAN, whole hole": 538.44, "r²SCAN, half a hole": 538.72, "LAK, whole hole": 538.42}}, "change_from_the_perfect_film_eV": {"edge": {"r²SCAN, whole hole": 0.41, "r²SCAN, half a hole": 0.42, "LAK, whole hole": 0.41}, "mean energy": {"r²SCAN, whole hole": -0.21, "r²SCAN, half a hole": -0.11, "LAK, whole hole": -0.21}}, "run_times": ["r²SCAN ground state, with core levels and field gradients, in VASP, 2 runs (167 to 168 atoms): 674 to 863 s each on 16 vCPUs (AMD EPYC, Intel Xeon).", "r²SCAN single point with a core hole, and its absorption at that density, in VASP, 2 runs (167 to 168 atoms): 1,608 to 1,673 s each on 16 vCPUs (Intel Xeon).", "r²SCAN single point with half a core hole, and its absorption at that density, in VASP, 2 runs (167 to 168 atoms): 2,328 to 3,366 s each on 16 vCPUs (AMD EPYC, Intel Xeon).", "LAK single point with a core hole, and its absorption at that density, in VASP, 2 runs (167 to 168 atoms): 2,074 to 2,490 s each on 16 vCPUs (AMD EPYC, Intel Xeon).", "LAK ground state, with core levels and field gradients, in VASP, 2 runs (167 to 168 atoms): 852 to 1,425 s each on 16 vCPUs (AMD EPYC, Intel Xeon)."]}